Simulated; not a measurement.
{"formula": "AlTaO4", "space_group": "C2/m", "property": "relaxed structure and formation energy", "method": {"name": "r²SCAN", "program": "dft", "known_error": "On oxides and halides in our tests, it missed measured formation enthalpies by 0.07 eV per atom and volumes by 1% on average. Its competing phases and elements may have used one too. Put on one zero, their energies agreed within 0.13 meV per atom in nine of ten, but about one magnetic run in fifty ended in another state."}, "notes": ["A learned potential took the relaxation's first steps, and DFT finished it. No distortion of lower symmetry was looked for, except any that an order of spins or orbitals brings, so the crystal may be unstable against one.", "The values with spin–orbit coupling rest on a further run, with no atom moved. All the others leave it out.", "The hull is built from a list of measured and predicted phases of these elements, in the same method. Most of those were relaxed by a learned potential and then loosely by DFT, which in a few left the potential's cell as it was.", "In our tests the cohesive energies of 22 transition metals missed by 0.4 eV per atom on average, and a compound carries its elements' errors in proportion.", "A label such as O1 counts that element's sites, in the structure's order.", "The formation energy is relative to fcc Al, bcc Ta and O₂ molecules.", "A real form can lie above another if it is made at high pressure or temperature. DFT can also misrank two forms, as r²SCAN puts rutile above anatase, and hcp Co above bcc.", "In a wide-gap oxide of Ti, V, Nb, Ta, Mo or W, the gap in r²SCAN is typically 0 to 15% below the measured edge of absorption, by our tests."], "values": {"formation_energy_eV_per_atom": -3.201, "energy_above_hull_meV_per_atom": 7, "cohesive_energy_eV_per_atom": 7.02, "band_gap_eV": 4.67, "gap_is_direct": false, "least_direct_gap_eV": 4.98, "density_g_per_cm3": 6.41, "volume_Å3_per_atom": 11.75, "magnetic_order": "none", "formation_energy_with_spin_orbit_eV_per_atom": -3.199, "band_gap_with_spin_orbit_eV": 4.66, "least_direct_gap_with_spin_orbit_eV": 4.96, "dimensions_of_bonding": 3, "is_polar": false, "nearest_neighbours_Å": {"Ta–O": 1.81, "Al–O": 1.82}, "neighbours": {"Al": "6 O at 1.82 to 1.98 Å [AlO₆ octahedron, angles 79 to 100°]", "Ta": "6 O at 1.81 to 2.27 Å [TaO₆ octahedron, uneven bonds, angles 71 to 110°]", "O1": "1 Al at 1.85 Å and 2 Ta at 1.89 and 2.27 Å", "O2": "1 Ta at 1.81 Å and 1 Al at 1.82 Å (Ta–O–Al 171°)", "O3": "3 Al (2 at 1.94 and 1 at 1.98 Å) and 1 Ta at 2.15 Å", "O4": "2 Ta at 1.96 Å and 1 Al at 1.96 Å"}, "shortest_distances_of_other_pairs_Å": {"Al–Al": 2.94, "Al–Ta": 3.11, "Ta–Ta": 3.31}, "lowest_mixture_of_other_formulas": [{"formula": "Ta2O5", "space_group": "C2/c", "share_of_atoms": 0.583, "formation_energy_eV_per_atom": -3.09, "structure_is_by_analogy": true}, {"formula": "Al2O3", "space_group": "R-3c", "share_of_atoms": 0.417, "formation_energy_eV_per_atom": -3.308, "structure_is_from": "the Materials Project"}], "energy_above_that_mixture_meV_per_atom": -20}, "measured": ["Measured at an unlisted temperature: a = 12.135 Å, b = 3.776 Å, c = 6.449 Å and β = 107.74° (Harneit and Müller-Buschbaum, Zeitschrift für anorganische und allgemeine Chemie, 1991; COD 2002498). The relaxed volume is 0.2% larger. In the measured cell, the relaxed fractional coordinates put every atom within 0.03 Å of its measured place.", "Measured on AlTaO4 (alumotantite, Pbcn): density 7.47 g/cm³.", "Measured: volume 11.73 Å³/atom (diffraction)."], "structure": {"cell": {"a": 12.131, "b": 3.779, "c": 6.457, "beta": 107.69}, "sites": [["Al", "4i", 0.2009, 0, 0.3208], ["Ta", "4i", 0.1057, 0, 0.7334], ["O", "4i", 0.0576, 0, 0.3646], ["O", "4i", 0.1413, 0, 0.026], ["O", "4i", 0.2623, 0, 0.642], ["O", "4i", 0.3585, 0, 0.2974]], "relaxed_in": "r²SCAN", "before_relaxation": {"source": "a measured one from the Crystallography Open Database", "space_group": "C2/m", "cell": {"a": 12.135, "b": 3.776, "c": 6.449, "beta": 107.74}, "sites": [["Al", "4i", 0.1996, 0, 0.3176], ["Ta", "4i", 0.1055, 0, 0.7327], ["O", "4i", 0.058, 0, 0.366], ["O", "4i", 0.141, 0, 0.026], ["O", "4i", 0.262, 0, 0.64], ["O", "4i", 0.36, 0, 0.3]]}}, "notes_on_the_results": {"notes": ["Through its 6 O, Al shares edges with 2 Al and 3 Ta, and corners with 2 Al (Al–O–Al 154°) and 2 Ta. Through its 6 O, Ta shares edges with 3 Al and 1 Ta, and corners with 2 Al and 2 Ta (Ta–O–Ta 149°).", "The crystal lies 7 meV per atom above another structure of this formula, a measured one (COD 9004254) in space group Pbcn. That structure has a formation energy of −3.209 eV per atom and 10.0 Å³ per atom, and is listed with 24 atoms in its primitive cell. On its own mesh of k-points, that structure's gap is 3.9 eV in r²SCAN.", "The relaxed crystal is itself among the listed phases, one from the Materials Project, and the Materials Project or the COD lists a sample in its space group.", "No moments survive from a start with parallel spins.", "The band gap is indirect, from a point near k = (0.99, 0.41, −0.49) to the zone-boundary point k = (0, 0, 0.5). The least direct gap lies at a point near k = (0.83, 0, −0.17). Here k is in the reciprocal axes of the conventional cell."]}, "run_times": {"relaxation_and_ground_state": ["r²SCAN single point, 3 runs (12 atoms): from 6 s (48 k-points) to 13 s (288 k-points) on 4 vCPUs, summing to 26 s.", "r²SCAN relaxation (12 atoms, 72 k-points, 6 steps): 6 s on 4 vCPUs (AMD EPYC 9R45).", "r²SCAN single point with band energies, 3 runs (12 atoms, 72 k-points): from 4 s (bands at 42 k-points) to 7 s (bands at 142 k-points) on 4 vCPUs (AMD EPYC 9R45), summing to 15 s.", "r²SCAN+SOC single point with band energies (12 atoms, 48 k-points, bands at 14 k-points): 19 s on 4 vCPUs (Intel Xeon Platinum 8375C).", "Together these used 4.4 vCPU-minutes."]}}